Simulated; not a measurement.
{"formula": "Ba2VSe4", "space_group": "P2_1/m", "property": "orbital make-up of the electronic states", "method": {"name": "r²SCAN+rVV10, with Löwdin's projections of the states", "program": "our DFT code", "known_error": "In our tests on 61 crystals, our DFT code and VASP agreed within 0.05 eV on a centre and 1 point on a share nine times in ten, but another choice of orbitals often changes a share by 10 to 60% of itself, and typically moves a centre by 0.1 eV, or by 0.3 for an early metal's d and 0.7 for a metal's p."}, "notes": ["Our DFT code projects the states on free atoms' orbitals, made orthogonal by Löwdin's method, and our own script averages over energy, so counts and shares are approximate.", "A shell's centre is the mean energy of the middle 80% of its filled states, over all its element's atoms, and its marks are the means around their 10% and 90% points. Its count includes its share of the bonds, so a formally empty shell has one too.", "Energies are from the valence-band top, and states are counted down to −17 eV. A shell may have gaps between its marks, so its centre is a mean and needn't be a level. Weight in a distant band can pull a mark far out, and the centre too.", "The shares of the highest filled and the lowest empty state are means over any states that are degenerate with them. Those within 0.3 eV can differ, since a flatter band nearby can outweigh that state.", "The rest of the states lies in shells that aren't named, such as most elements' outer s, or in no orbital, as between the atoms. Most metals' empty p shells aren't projected on, so their neighbours' counts and shares take in part of that weight.", "The empty d shell of Ba is projected on for the shares, and not for the counts.", "The d shell of Ba is wide enough to take in part of the neighbours' states, so its weight in the filled states can be too high.", "These states are calculated without spin–orbit coupling, which would split Ba 5p and Se 4p.", "The remaining notes are on the crystal's structure and ground state.", "r²SCAN+rVV10 can choose the wrong magnetic order, or give one to a crystal that really has none."], "caution": "The crystal's structure or ground state is in some doubt; see the notes after the results.", "values": {"filled_shells": {"Ba 5p": {"electrons_per_atom": 6.0, "centre_eV": -13.49, "lower_mark_eV": -14.1, "upper_mark_eV": -12.5}, "V 3d": {"electrons_per_atom": 3.7, "centre_eV": -2.66, "lower_mark_eV": -5.0, "upper_mark_eV": -0.3}, "Se 4p": {"electrons_per_atom": 5.0, "centre_eV": -2.84, "lower_mark_eV": -4.1, "upper_mark_eV": -1.6}}, "shares_within_0.3_eV_of_the_valence_band_top_percent": {"V 3d": 63, "Se 4p": 29, "Ba 5d": 6, "the rest": 3}, "shares_within_0.3_eV_of_the_conduction_band_bottom_percent": {"V 3d": 68, "Se 4p": 23, "Ba 5d": 6, "the rest": 3}, "shares_of_the_highest_filled_state_percent": {"V 3d": 62, "Se 4p": 31, "Ba 5d": 4, "the rest": 2}, "shares_of_the_lowest_empty_state_percent": {"V 3d": 69, "Se 4p": 20, "Ba 5d": 9, "the rest": 2}, "other_spins_edge_below_the_valence_band_top_eV": 1.15, "other_spins_edge_above_the_conduction_band_bottom_eV": 0.77, "top_and_bottom_have_opposite_spins": false}, "structure": {"cell": {"a": 6.949, "b": 6.888, "c": 9.328, "beta": 109.42}, "sites": [["Ba", "2e", 0.1964, 0.25, 0.4156], ["Ba", "2e", 0.2907, 0.25, 0.9617], ["V", "2e", 0.7013, 0.25, 0.7863], ["Se", "2e", 0.862, 0.25, 0.0511], ["Se", "2e", 0.9182, 0.25, 0.6407], ["Se", "4f", 0.477, 0.5083, 0.7203]], "relaxed_in": "r²SCAN+rVV10", "starting_structure": "a calculated one from the Alexandria database"}, "ground_state": {"method": "r²SCAN+rVV10", "program": "our DFT code", "energy_above_hull_meV_per_atom": 3, "magnetic_order": "ferromagnetic", "kind_of_order_is_decided_in_this_method": false}, "notes_on_the_results": {"notes": ["The highest energy at which Ba 5p holds most of the states is −13.14 eV, with no empty range between that and the next filled states.", "The remaining notes are on the crystal's structure and ground state.", "The magnetic order is undecided, since an order that lay near or below parallel spins in rougher runs has no final run on this structure.", "A distortion to a lower symmetry shifts atoms by up to 0.01 Å, which is averaged out in the structure that is given.", "Calculated moments can open a gap as narrow as this crystal's in one that is really a metal, as r²SCAN's do in TaSe₂, though a real gap may also be wider."]}, "run_times": {"this_property": ["Our DFT code, r²SCAN+rVV10 single point with density of states, with its SCF unconverged, 2 runs (28 atoms, 96 k-points, 225-point k-mesh for the density of states, spin-polarised): 18 to 21 min each on 16 vCPUs (AMD EPYC).", "Our DFT code, r²SCAN+rVV10 single point with density of states, 2 runs (28 atoms, 96 k-points, 225-point k-mesh for the density of states, spin-polarised): 35 to 37 min each on 32 vCPUs (Intel Xeon).", "Together these used 48 vCPU-hours.", "Of these, the runs added for the analysis of the shells (methods run: r²SCAN+rVV10) used 23 vCPU-hours.", "Of these, the runs added for the analysis of the band edges (methods run: r²SCAN+rVV10) used 25 vCPU-hours.", "A calculation may also rest on runs that weren't added for it."]}}